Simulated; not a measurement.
{"formula": "BiScO3", "space_group": "R3c", "property": "orbital make-up of the electronic states", "method": {"name": "r²SCAN, with Löwdin's projections of the states", "program": "our DFT code", "known_error": "In our tests on 61 crystals, our DFT code and VASP agreed within 0.05 eV on a centre and 1 point on a share nine times in ten, but another choice of orbitals often changes a share by 10 to 60% of itself, and typically moves a centre by 0.1 eV, or by 0.3 for an early metal's d and 0.7 for a metal's p."}, "notes": ["Our DFT code projects the states on free atoms' orbitals, made orthogonal by Löwdin's method, and our own script averages over energy, so counts and shares are approximate.", "A shell's centre is the mean energy of the middle 80% of its filled states, over all its element's atoms, and its marks are the means around their 10% and 90% points. Its count includes its share of the bonds, so a formally empty shell has one too.", "What a shell has below the lowest energy that is counted, as in the 2s bands of N, O and F, is left out, so its count can be short.", "Energies are from the valence-band top, and states are counted down to −12 eV, or −17 for Bi 6s. A shell may have gaps between its marks, so its centre is a mean and needn't be a level. Weight in a distant band can pull a mark far out, and the centre too.", "The shares of the highest filled and the lowest empty state are means over any states that are degenerate with them. Those within 0.3 eV can differ, since a flatter band nearby can outweigh that state.", "The rest of the states lies in shells that aren't named, such as most elements' outer s, or in no orbital, as between the atoms. Most metals' empty p shells aren't projected on, so their neighbours' counts and shares take in part of that weight.", "The d shell of Sc is wide enough to take in part of the neighbours' states, so its weight in the filled states can be too high.", "These states are calculated without spin–orbit coupling, which would split Bi 6p.", "The remaining notes are on the crystal's structure and ground state.", "With spin–orbit coupling a gap in r²SCAN is usually too narrow, so it needn't be nearer the real one than the gap without."], "structure": {"cell": {"a": 5.756, "c": 14.423}, "sites": [["Bi", "6a", 0, 0, 0], ["Sc", "6a", 0, 0, 0.2148], ["O", "18b", 0.1013, 0.359, 0.2772]], "relaxed_in": "r²SCAN", "starting_structure": "a calculated one from the Materials Project"}, "values": {"filled_shells": {"Bi 6s": {"electrons_per_atom": 1.7, "centre_eV": -8.04, "lower_mark_eV": -9.5, "upper_mark_eV": -0.6}, "Bi 6p": {"electrons_per_atom": 1.3, "centre_eV": -3.37, "lower_mark_eV": -4.4, "upper_mark_eV": -1.4}, "Sc 3d": {"electrons_per_atom": 1.2, "centre_eV": -2.69, "lower_mark_eV": -4.9, "upper_mark_eV": -1.0}, "O 2p": {"electrons_per_atom": 5.0, "centre_eV": -2.16, "lower_mark_eV": -4.0, "upper_mark_eV": -0.6}}, "shares_within_0.3_eV_of_the_valence_band_top_percent": {"O 2p": 81, "Bi 6s": 11, "Bi 6p": 3, "Sc 3d": 3, "the rest": 2}, "shares_within_0.3_eV_of_the_conduction_band_bottom_percent": {"Bi 6p": 59, "O 2p": 14, "Sc 3d": 8, "the rest": 19}, "shares_of_the_highest_filled_state_percent": {"O 2p": 81, "Bi 6s": 12, "Bi 6p": 2, "Sc 3d": 2, "the rest": 2}, "shares_of_the_lowest_empty_state_percent": {"Bi 6p": 59, "O 2p": 14, "Sc 3d": 7, "the rest": 20}}, "ground_state": {"method": "r²SCAN", "program": "our DFT code", "energy_above_hull_meV_per_atom": 27, "magnetic_order": "none"}, "notes_on_the_results": {"notes": ["The remaining notes are on the crystal's structure and ground state.", "Without spin–orbit coupling, a wide gap in r²SCAN of an oxide of Bi is typically within about 10% of the measured edge of absorption."]}, "run_times": {"this_property": ["Our DFT code, r²SCAN single point with density of states (10 atoms, 6×6×6 k-mesh, 12×12×12 k-mesh for the density of states): 12 s on 16 vCPUs (AMD EPYC)."]}}